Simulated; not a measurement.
{"formula": "TbGa3", "space_group": "Pm-3m", "property": "plasma frequency and Fermi velocity", "method": {"name": "r²SCAN", "program": "Our DFT code and BoltzTraP2 26.3.1", "known_error": "In our tests on 28 metals, its plasma frequencies missed the measured ones by 13% in the median and were mostly too high, most of all in the magnets Fe and FeSn, at 1.7 and 2.6 times the measured."}, "notes": ["BoltzTraP2 interpolated the bands from 650 irreducible k-points. The sums over the Fermi surface are at 300 K, without spin–orbit coupling. The plasma frequency is Drude's, unscreened. All electrons are taken to have one mean free path λ, which isn't calculated. Correlations that make electrons heavier are left out.", "The remaining notes are on the crystal's structure and ground state.", "A real form can lie above another if it is made at high pressure or temperature. DFT can also misrank two forms, as r²SCAN puts rutile above anatase, and hcp Co above bcc.", "Tb is calculated as trivalent, with its 4f electrons held in the core, so their moment and levels are left out. Its PAW file is pslibrary's, regenerated with an added f projector that was set by agreement with VASP."], "caution": "The crystal's structure or ground state is in some doubt; see the notes after the results.", "values": {"plasma_frequency_eV": 7.01, "rms_fermi_velocity_1e5_m_per_s": 9.08, "resistivity_times_mean_free_path_1e-16_ohm_m2": 9.91}, "structure": {"cell": {"a": 4.246}, "sites": [["Tb", "1a", 0, 0, 0], ["Ga", "3c", 0, 0.5, 0.5]], "relaxed_in": "r²SCAN", "starting_structure": "a calculated one from the Materials Project"}, "ground_state": {"method": "r²SCAN", "program": "our DFT code", "energy_above_hull_meV_per_atom": 44, "magnetic_order_without_4f_moments": "none"}, "notes_on_the_results": {"notes": ["On their own k-mesh, these sums have 0.44 states per eV and atom at the Fermi level.", "The remaining notes are on the crystal's structure and ground state.", "The crystal lies 44 meV per atom above another structure of this formula, one from the Materials Project in space group P6_3/mmc."]}, "run_times": {"this_property": ["Our DFT code, r²SCAN single point with band energies, 7 runs (4 atoms, 9×9×9 k-mesh): from 8 s (bands at 240 k-points) to 12 s (bands at 320 k-points) on 4 vCPUs (AMD EPYC), summing to 70 s.", "BoltzTraP2, band interpolation and Boltzmann transport, 4 runs (4 atoms, 2 bands): from 9 s (110 irreducible k-points) to 19 s (650 irreducible k-points) on 4 vCPUs (AMD EPYC), summing to 48 s.", "Together these used 7.9 vCPU-minutes."]}}